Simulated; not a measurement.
{"formula": "Rh2PtZn", "space_group": "I-4m2", "property": "plasma frequency and Fermi velocity", "method": {"name": "r²SCAN", "program": "The DFT code and BoltzTraP2 26.3.1", "known_error": "In our tests on 28 metals, its plasma frequencies missed the measured ones by 13% in the median and were mostly too high, most of all in the magnets Fe and FeSn, at 1.7 and 2.6 times the measured."}, "notes": ["BoltzTraP2 interpolated the bands from 2041 irreducible k-points. The sums over the Fermi surface are at 300 K, without spin–orbit coupling. The plasma frequency is Drude's, unscreened. All electrons are taken to have one mean free path λ, which isn't calculated. Correlations that make electrons heavier are left out."], "values": {"plasma_frequency_eV": 3.41, "rms_fermi_velocity_1e5_m_per_s": 2.78, "resistivity_times_mean_free_path_1e-16_ohm_m2": 14.5, "lowest_plasma_frequency_eV": 2.78, "highest_plasma_frequency_eV": 3.69, "resistivity_times_mean_free_path_along_best_axis_1e-16_ohm_m2": 12.4, "resistivity_times_mean_free_path_along_worst_axis_1e-16_ohm_m2": 22.0}, "structure": {"cell": {"a": 3.843, "c": 7.583}, "sites": [["Rh", "2a", 0, 0, 0], ["Rh", "2c", 0, 0.5, 0.25], ["Pt", "2b", 0, 0, 0.5], ["Zn", "2d", 0, 0.5, 0.75]], "relaxed_in": "r²SCAN", "starting_structure": "a calculated one from the Alexandria database"}, "ground_state": {"method": "r²SCAN", "program": "dft", "energy_above_hull_meV_per_atom": 50, "magnetic_order": "none"}, "notes_on_the_results": {"notes": ["The plasma frequency is 3.69 eV in the ab plane and 2.78 along c, with a root mean square of 3.41. On their own k-mesh, these sums have 0.80 states per eV and atom at the Fermi level.", "The resistivity times λ is 12.4 × 10⁻¹⁶ Ω m² in the ab plane and 22.0 along c, with a harmonic mean of 14.5."]}, "run_times": {"this_property": ["r²SCAN single point with band energies, 6 runs (4 atoms, 800 k-points): from 12 s (bands at 163 k-points) to 32 s (bands at 851 k-points) on 4 vCPUs, summing to 1.9 min.", "r²SCAN single point with band energies (4 atoms, 800 k-points, bands at 2,041 k-points): 18 s on 16 vCPUs (AMD EPYC).", "BoltzTraP2, band interpolation and Boltzmann transport, 4 runs (4 atoms, 6 bands): from 7 s (163 irreducible k-points) to 28 s (2,041 irreducible k-points) on 4 vCPUs (Intel Xeon), summing to 53 s.", "Together these used 16 vCPU-minutes."]}}